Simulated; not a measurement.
{"formula": "EuSn3I8", "space_group": "R-3m", "property": "magnetocrystalline anisotropy and orbital moments", "method": {"name": "r²SCAN with spin–orbit coupling, by second variation with a local stand-in for r²SCAN's exchange–correlation kernel in the spins' response, and then self-consistently", "program": "dft", "known_error": "On insulators of Gd and Eu in our tests, the results that passed our checks missed the measured anisotropy by up to 0.4 meV for each such atom."}, "notes": ["These values belong to the calculated collinear order, which may well not be the real one, and another order would have others.", "The finest k-mesh has 392 points, with 264 empty bands and a smearing of 0.05 eV.", "An element's sites are numbered as they come in the structure.", "The remaining notes are on the crystal's structure and ground state.", "r²SCAN can make the volume of a compound of divalent Eu 5% too small.", "r²SCAN puts europium's filled 4f states too high, so the real gap may be much wider than r²SCAN's.", "The ground state's two gaps alone don't show whether spin–orbit coupling has inverted the bands.", "With spin–orbit coupling a gap in r²SCAN+rVV10 is usually too narrow, unless the bands are inverted, so it needn't be nearer the real one than the gap without.", "r²SCAN+rVV10 can choose the wrong magnetic order, or give one to a crystal that really has none."], "caution": "Some of these results are doubtful; see the notes after them.", "values": {}, "structure": {"cell": {"a": 4.514, "c": 84.351}, "sites": [["Eu", "3a", 0, 0, 0], ["Sn", "3b", 0, 0, 0.5], ["Sn", "6c", 0, 0, 0.0838], ["I", "6c", 0, 0, 0.1885], ["I", "6c", 0, 0, 0.2713], ["I", "6c", 0, 0, 0.3557], ["I", "6c", 0, 0, 0.4389]], "relaxed_in": "r²SCAN+rVV10", "starting_structure": "a calculated one, made by putting other elements into a structure from the Materials Project or the Crystallography Open Database and relaxing it with the learned potential PET-OMat"}, "ground_state": {"method": "r²SCAN+rVV10", "program": "dft", "energy_above_hull_meV_per_atom": 5, "magnetic_order": "ferromagnetic", "kind_of_order_is_decided_in_this_method": false}, "notes_on_the_results": {"notes": ["None of the figures below is given as a value, since it is an oxide, a chalcogenide or a halide of Eu with under 0.5 eV of gap in r²SCAN, which is often false, as semilocal functionals put Eu's filled f levels too high, and then spoils the anisotropy.", "Spin–orbit coupling is added to the collinear state by second variation, and then self-consistently. In r²SCAN the spin moments within atomic spheres are Eu 6.92, I3 −0.04 μB. The net spin moment gives μ₀M = 0.16 T. Without spin–orbit coupling, and on a rough k-mesh, the gap is about 0.5 eV. With the coupling, the narrowest in the self-consistent runs is 0.13 eV.", "The spins come out lying in the plane at right angles to c. Along c they cost 0.133 meV per magnetic atom more, so K = −0.043 MJ/m³, to within about 0.001 from the k-points and their smearing.", "Orbital moments within atomic spheres, in second variation, with the spins along c and then along a, and positive where parallel to the atom's spin: Eu −0.020 and −0.019; I3 0.002 and 0.002 μB.", "The remaining notes are on the crystal's structure and ground state.", "The magnetic order is undecided, since the lowest states are too close to rank with confidence."]}, "run_times": {"this_property": ["r²SCAN single point with force-theorem magnetic anisotropy (12 atoms, 49 k-points, spin-polarised): 2.9 min on 4 vCPUs (Intel Xeon).", "r²SCAN single point with force-theorem magnetic anisotropy (12 atoms, 49 k-points, 392-point k-mesh for the non-self-consistent bands, spin-polarised): 3.8 min on 16 vCPUs (Intel Xeon).", "pymatgen, Ewald sums of magnetic dipoles: 2 s on 4 vCPUs (Intel Xeon).", "r²SCAN+SOC single point, 2 runs (12 atoms, 392 k-points): 38 min to 2.2 h each on 16 vCPUs (Intel Xeon).", "Together these used 47 vCPU-hours."]}}